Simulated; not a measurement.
{"formula": "V3Rh3Pd2", "space_group": "Immm", "property": "magnetocrystalline anisotropy and orbital moments", "method": {"name": "r²SCAN with spin–orbit coupling, in the projected form, by second variation, summed by tetrahedra", "program": "dft", "known_error": "On 20 ferromagnetic metals in our tests, given their measured structures and orders, it had the measured easy direction for 16 and the anisotropy constant within a factor of two for 10, but another order can reverse its sign. r²SCAN has no unique form for spins that can tilt. On 60 random magnets with small cells, in the DFT code but with smearing, older PAW data and coarser k-meshes, the spin–orbit part in its multicollinear form, which we trust less, differed from the projected form's by a median of 21%, and had the other sign for 6. In the projected form, second variation came within 10% of self-consistent runs for 56 of the 58 of those that had both."}, "notes": ["The anisotropy is for 0 K, and includes the dipolar energy. We haven't tested the orbital moments against measurements."], "caution": "The crystal's structure or ground state is in some doubt; see the notes after the results.", "structure": {"cell": {"a": 3.686, "b": 3.849, "c": 15.583}, "sites": [["V", "2a", 0, 0, 0], ["V", "4j", 0.5, 0, 0.3775], ["Rh", "2c", 0.5, 0.5, 0], ["Rh", "4j", 0.5, 0, 0.1204], ["Pd", "4i", 0, 0, 0.2534]], "relaxed_in": "r²SCAN", "starting_structure": "a calculated one from the Alexandria database"}, "values": {"anisotropy_constant_MJ_per_m3": 0.096, "anisotropy_energy_meV_per_magnetic_atom": 0.033, "easy_axis": "[−0.42 1 0]", "hard_axis": "[1 0.39 0]", "direction_is_clear_of_the_k_point_error": true, "orbital_moments_μB": {"spins along [−0.42 1 0]": {"V2": -0.004}, "spins along c": {"V2": -0.003}}}, "ground_state": {"method": "r²SCAN", "program": "dft", "energy_above_hull_meV_per_atom": 51, "magnetic_order": "antiferromagnetic"}, "notes_on_the_results": {"notes": ["In the calculated order, spins are opposed in all of the V2–V2 pairs at 3.69 Å and in none at 3.82 Å. An element's sites are numbered as they come in the structure. The real crystal's pattern can be another.", "Spin–orbit coupling is added to the collinear state by second variation. In r²SCAN the spin moments within atomic spheres are V2 ±1.27 μB.", "The easiest direction is [−0.42 1 0]. Spins along c cost 0.0333 meV per magnetic atom more, and along [1 0.39 0], the hardest, 0.0441. The barrier between the first two is K = 0.096 MJ/m³, to within about 0.015 from the k-points and how they are summed. The order has less symmetry than the crystal, and this is for the domain whose spins are reversed by the shortest step along [1 −1 1] and kept by that along [111].", "In meV per magnetic atom, the energy along c less that along [−0.42 1 0] is made of +0.042 from spin–orbit coupling in second variation with smearing, −0.003 from removing the smearing and −0.006 from the dipolar fields between the atoms (without a sample's shape). Half the change in each element's spin–orbit energy is V +0.012, Rh +0.046, Pd −0.024. That splits what two elements cause together equally between them, and would add up to the first part if second order were exact.", "Orbital moments are means over a site's atoms, projected on orthogonalised (Löwdin) atomic orbitals, in second variation, and positive where parallel to the atom's spin.", "The dipolar part is summed over the spin density of the run without spin–orbit coupling. It leaves out each atom's field on itself, taking an atom to be all the points that lie nearest to it. With touching spheres as the atoms, it would be −0.0057 meV per magnetic atom, in place of −0.0059.", "In its projected form, r²SCAN sees the spin density only along the direction that is being tested, so a tilt of the spins away from that direction has no exchange field.", "The finest k-mesh has 1,536 points. The directions' energies are summed on it by tetrahedra, which have no smearing but converge more slowly with the k-mesh. The density, the spin and orbital moments and the elements' shares have a Gaussian smearing of 0.1 eV. The PAW data and the cutoff, of 495 eV, are the defaults of the DFT code.", "The remaining notes are on the crystal's structure and ground state.", "Only some starts reach its moments, and DFT often gives such a metal moments that the real one lacks, so this one's may not be real."]}, "run_times": {"this_property": ["r²SCAN single point (16 atoms, 192 k-points, spin-polarised): 80 s on 8 vCPUs (Intel Xeon).", "NumPy and SciPy, dipolar sum over the spin density: 11 s on 8 vCPUs (Intel Xeon).", "r²SCAN single point with force-theorem magnetic anisotropy, continued from the converged state (16 atoms, 192 k-points, 1,536-point k-mesh for the non-self-consistent bands, spin-polarised): 25 min on 8 vCPUs (Intel Xeon).", "Together these used 3.6 vCPU-hours."]}}